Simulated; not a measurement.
{"film": "amorphous InGaZnO₄ of low density (4.75 g/cm³)", "defect": "one added F", "method": "Plane-wave PAW DFT in our DFT code, at the one k-point (¼, ¼, ¼) and at the film's own fixed lattice. r²SCAN found the structures, with the middle of a smooth cutoff at 330 eV in the searches and then at 540 eV. HSE06, DD-PBE0 and HISS are single points at those structures, at 510 eV. DD-PBE0 has 1/ε∞ = 0.337 of exact exchange, by the film's calculated ε∞, and HISS is a double range-separated hybrid. An even number of electrons was relaxed without spin, and then tested for a lower magnetic state in r²SCAN, but not in the hybrids. \"HSE06, relaxed\" is no single point, but has each structure converged again in HSE06. At each charge DFT relaxed starting structures about the site. Where a first round of those gave a form of the wanted sort, with an even number of electrons, a learned potential proposed more. The lowest form of that sort was taken, which needn't be the lowest in the cell. Where hops were searched, it then settled, step by step, into any lower minimum that it reaches with its charge kept, either over less than 0.2 eV or, if that minimum is no hop away, by a way no higher than its lowest hop. The film wasn't annealed about it. Only the ion F⁻ was searched, between the film's atoms or in the place of an O that it pushes out. The first starts lay within about 3.5 Å of the chosen O, and were followed wherever they relaxed to. A formation energy has the Fermi level at the same method's conduction edge, counts F from ½F₂ at rest, and has Kumagai and Oba's correction for a charge's images. A site that has no such form, as one that traps nothing, has no value. Two sites that lead to one form count once. Each quantity is over the sites that have it in all the methods shown, if there are at least four, and a method that lacks over a fifth of its sites isn't shown. Any groups are by the metals about the defect's anion, or for a level or a filling about the O that was taken out.", "film's_making": "The film is modelled by 8 cubic, periodic and stoichiometric cells of 168 atoms, with no surface and no hydrogen of their own. A learned potential cooled each from a melt, at 10 K/ps from 1,900 to 700 K, in a swollen box that it then released, which left it less dense, with wider voids. r²SCAN relaxed the cells to zero pressure, though a cube keeps a shear stress of about 1 GPa, and aged them: it put a vacancy (neutral, and +2) or a proton at each O, or a hydride beside each metal atom, relaxed, undid that and relaxed again, and kept any form that was over 0.04 eV lower with no O–O or metal–metal bond. A wider search can still find lower ones. A sputtered or ALD film isn't made so, and its structure may differ.", "known_errors": {"levels": "At 30 sites of ten such defects in three compositions, r²SCAN's search was repeated with up to twice the starts and other random shakes. Of their 55 forms, 51 kept their energy within 0.05 eV. The other four differed by 0.3 to 0.5 eV (20 to 35% of r²SCAN's mean gap), two each way, so a search can miss a lower form. In cells four times as large, relaxed again in r²SCAN at the lower cutoff and with no new search, 55 formation energies moved by 0.13 eV, and 39 levels by 0.12 (root mean squares; both about 9% of that gap). Those of charged added O, of two holes and of two trapped electrons moved by up to 0.5. At the same structures, 16 r²SCAN levels differed in VASP by 0.04 eV, and 47 formation energies by 0.08 (root mean squares; 3 and 6% of that gap)."}, "lab_check": {"levels": "No energy or level of this defect in an amorphous film was compared with a measurement, so those and their trends with composition are unchecked. In crystals, the enthalpies of making ZnF₂ and GaF₃ from their metals' oxides and F₂, with O₂ given off, were compared with measured ones, at 298 K and with r²SCAN's harmonic modes. HSE06's were 2.5% off (0.05 eV for each F; a root mean square), within our bar of 0.2 eV, r²SCAN's and DD-PBE0's 3%, and HISS's 6%. HSE06's gap of amorphous InGaZnO₄ is 21% under measured ones, and DD-PBE0's and HISS's are 8 to 9% over."}, "density_g/cm³": 4.75, "sites": "16 in 8 cells, each an O that was chosen at random, apart from its cell's others", "of_which_are_in_a_lower_form_of_their_cell,_to_which_the_defect_led,_and_needn't_be_typical": 1, "of_which_had_their_hops_searched,_and_so_could_settle_lower": 16, "mean_gap_eV": {"r²SCAN": 1.49, "HSE06": 2.61, "DD-PBE0": 4.15, "HISS": 3.47, "HSE06, relaxed": 2.66}, "the formation energy at charge −1, in eV": {"sites": 12, "mean": {"r²SCAN": -3.5, "HSE06": -3.52, "DD-PBE0": -4.22, "HISS": -4.08, "HSE06, relaxed": -3.55}, "standard_deviation": {"r²SCAN": 0.15, "HSE06": 0.22, "DD-PBE0": 0.25, "HISS": 0.28, "HSE06, relaxed": 0.23}, "least": {"r²SCAN": -3.72, "HSE06": -3.87, "DD-PBE0": -4.59, "HISS": -4.54, "HSE06, relaxed": -3.92}, "most": {"r²SCAN": -3.33, "HSE06": -3.27, "DD-PBE0": -3.91, "HISS": -3.7, "HSE06, relaxed": -3.29}}}